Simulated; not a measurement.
{"formula": "ScAlN2", "space_group": "Pmc2_1", "property": "Seebeck coefficient against doping and temperature", "of": {"carriers": "electrons"}, "method": {"name": "Boltzmann equation at a constant relaxation time, on r²SCAN's bands with spin–orbit coupling", "program": "The DFT code and BoltzTraP2 26.3.1"}, "notes": ["BoltzTraP2 interpolated the bands from 234 k-points that symmetry leaves distinct, and misses further points near the edges by about 1 meV.", "Each mass is that of one parabolic band with as many electrons and the same conductivity or Seebeck coefficient.", "The values without an axis are for grains of all orientations side by side.", "While one sign of carrier conducts, the coefficient depends on how the relaxation time changes with energy, and not on its length. The second set of values has scattering in proportion to the density of states, which in doped crystals missed measurements by more, nearly always falling short, and sometimes had the wrong sign.", "Doping only moves the Fermi level in the static crystal's bands, which is crude at 10²¹ per cm³. Phonon drag and polarons are left out, and whether the crystal can be so doped or so heated isn't calculated.", "The remaining notes are on the crystal's structure and ground state.", "The gap in r²SCAN is typically 20 to 30% too narrow, by our tests."], "caution": "Some of these results are doubtful; see the notes after them.", "structure": {"cell": {"a": 3.323, "b": 5.904, "c": 4.952}, "sites": [["Sc", "2a", 0, 0.1755, 0], ["Al", "2b", 0.5, 0.3403, 0.4814], ["N", "2a", 0, 0.1831, 0.5643], ["N", "2b", 0.5, 0.3594, 0.1015]], "relaxed_in": "r²SCAN", "starting_structure": "an ordered model of a disordered alloy, made by putting other elements into a structure from the Materials Project or the Crystallography Open Database and relaxing it with the learned potential PET-OMat"}, "values": {"net_doping_per_cm3": [1e+18, 1e+19, 1e+20, 1e+21], "seebeck_coefficient_microvolt_per_K": {"300 K": [-632, -434, -244, -92], "600 K": [-733, -535, -339, -158], "900 K": [-789, -591, -394, -205]}, "seebeck_coefficient_with_scattering_by_density_of_states_microvolt_per_K": {"300 K": [-570, -372, -182, -43], "600 K": [-660, -462, -267, -97], "900 K": [-718, -520, -323, -142]}, "seebeck_coefficient_by_axis_microvolt_per_K": {"a": {"300 K": [-656, -458, -262, -94], "600 K": [-741, -543, -346, -159], "900 K": [-797, -598, -401, -212]}, "b": {"300 K": [-628, -431, -240, -78], "600 K": [-714, -516, -319, -134], "900 K": [-765, -567, -370, -181]}, "c": {"300 K": [-624, -426, -238, -101], "600 K": [-740, -542, -347, -171], "900 K": [-798, -600, -403, -214]}}, "conductivity_over_relaxation_time_1e18_per_ohm_m_s": {"300 K": [0.015, 0.15, 1.5, 16], "600 K": [0.015, 0.15, 1.5, 15], "900 K": [0.014, 0.14, 1.4, 13]}, "conductivity_over_relaxation_time_by_axis_1e18_per_ohm_m_s": {"a": {"300 K": [0.0093, 0.094, 1.0, 12], "600 K": [0.011, 0.11, 1.1, 11], "900 K": [0.01, 0.1, 1.0, 9.8]}, "b": {"300 K": [0.014, 0.14, 1.4, 14], "600 K": [0.013, 0.13, 1.3, 11], "900 K": [0.011, 0.11, 1.1, 9.5]}, "c": {"300 K": [0.022, 0.22, 2.2, 22], "600 K": [0.022, 0.22, 2.2, 22], "900 K": [0.021, 0.21, 2.1, 20]}}, "fermi_level_above_the_conduction_band_bottom_eV": {"300 K": [-0.12, -0.06, 0.0, 0.12], "600 K": [-0.3, -0.18, -0.06, 0.09], "900 K": [-0.51, -0.33, -0.15, 0.05]}, "conductivity_mass_in_electron_masses": {"300 K": [1.9, 1.9, 1.8, 1.7], "600 K": [1.9, 1.9, 1.9, 1.9], "900 K": [2.0, 2.0, 2.0, 2.1]}, "seebeck_mass_in_electron_masses": {"300 K": [2.9, 2.9, 3.0, 3.3], "600 K": [3.2, 3.2, 3.2, 3.3], "900 K": [3.3, 3.3, 3.3, 3.4]}, "highest_power_factor_over_relaxation_time_1e10_W_per_m_K2_s": {"300 K": 14, "600 K": 36, "900 K": 56}, "doping_at_that_power_factor_per_cm3": {"300 K": 7e+20, "600 K": 1e+21, "900 K": 1e+21}, "seebeck_coefficient_at_that_power_factor_microvolt_per_K": {"300 K": -116, "600 K": -158, "900 K": -205}, "gap_of_these_bands_eV": 3.42}, "ground_state": {"method": "r²SCAN", "program": "dft", "energy_above_hull_meV_per_atom": 197, "magnetic_order": "none"}, "notes_on_the_results": {"notes": ["The bands have a gap of 3.42 eV, against a gap of 3.42 eV without spin–orbit coupling.", "Within 0.3 eV of their bottom, the conduction bands have minima at the zone-boundary point k = (0.5, 0.5, 0) (one valley), at a point near k = (0.31, 0, 0) (2 valleys, 0.05 eV higher), at Γ (one valley, 0.08 eV higher) and at Γ (one valley, 0.22 eV higher). Here k is in the reciprocal axes of the conventional cell. Valleys with a barrier of under 15 meV between them count as one.", "The highest power factor is sought among the dopings of 10¹⁷ to 10²¹ per cm³ that give the coefficient the carriers' own sign, and leave the Fermi level within 0.5 eV of the gap. At 600 and 900 K it is still rising at one of those limits.", "The remaining notes are on the crystal's structure and ground state.", "Another structure of this formula, one from the Materials Project in space group Pna2_1, lies 20 meV per atom below the crystal."], "on_the_method": {"known_error": "In our only tests with gaps over 1 eV in r²SCAN, on three oxides and TiCoSb, whose gaps reach 2.2 eV, it fell short of all 14 measured coefficients, typically by a third."}}, "run_times": {"this_property": ["r²SCAN+SOC single point with band energies, 2 runs (8 atoms, 90 k-points): 10 s (bands at 81 k-points) and 13 s (bands at 168 k-points) on 16 vCPUs (AMD EPYC).", "r²SCAN+SOC single point with band energies (8 atoms, 90 k-points, bands at 9 k-points): 13 s on 4 vCPUs (AMD EPYC).", "BoltzTraP2, band interpolation and Boltzmann transport (8 atoms, 18 bands, 234 irreducible k-points): 10 s on 4 vCPUs (AMD EPYC).", "BoltzTraP2, band interpolation and search for valleys (8 atoms, 18 bands, 234 irreducible k-points): 5 s on 4 vCPUs (AMD EPYC).", "Together these used 8.0 vCPU-minutes."]}}